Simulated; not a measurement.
{"formula": "KTl2VCl5", "space_group": "Immm", "property": "magnetic ground state among collinear orders", "method": {"name": "r²SCAN+U+rVV10 (U = 1 eV on V)", "program": "dft", "known_error": "On oxides and halides with a U in our tests, it told rightly whether a magnet has a net moment or is an antiferromagnet in 158 of 184, missed measured ordered moments by 0.3 μB on average, and gave an order to 10 of 11 that really have none. Its competing phases and elements may have used any of our builds. Put on one zero, their energies agreed within 0.13 meV per atom in nine of ten, but about one magnetic run in fifty ended in another state."}, "notes": ["The moments are spins alone, and a site's is that within a sphere whose radius is about 0.4 of its atom's shortest bond.", "The values with spin–orbit coupling rest on a further run, with no atom moved and the spins started along c. All the others leave it out.", "In our tests on five chlorides and bromides, the gap in r²SCAN with a U was up to 1.5 eV too narrow.", "With spin–orbit coupling a gap in r²SCAN+U+rVV10 is usually too narrow, so it needn't be nearer the real one than the gap without."], "caution": "Some of these results are doubtful; see the notes after them.", "structure": {"cell": {"a": 4.811, "b": 7.093, "c": 15.078}, "sites": [["K", "2a", 0, 0, 0], ["Tl", "4j", 0.5, 0, 0.2941], ["V", "2c", 0.5, 0.5, 0], ["Cl", "2d", 0.5, 0, 0.5], ["Cl", "8l", 0, 0.2486, 0.3824]], "relaxed_in": "r²SCAN+U+rVV10 (U = 1 eV on V)", "starting_structure": "a calculated one from the Alexandria database"}, "values": {"magnetic_order": "antiferromagnetic", "kind_of_order_is_decided_in_this_method": true, "net_moment_μB_per_formula_unit": 0.0, "site_moments_μB": {"V": [2.42, -2.42]}, "with_spin_orbit": {"sizes_of_spin_moments_μB": {"V": 2.42}}, "without_it_on_the_same_k_points": {"sizes_of_spin_moments_μB": {"V": 2.42}}, "list_of_orders": [{"order": "the ground state's order (spins opposed in all of the V–V pairs at 4.83 Å, none at 7.09 Å and half at 8.67 Å)", "energy_meV_per_magnetic_atom": -24}, {"order": "spins opposed in all of the V–V pairs at 4.83 Å, all at 7.09 Å and half at 8.67 Å", "energy_meV_per_magnetic_atom": -24}, {"order": "spins opposed in none of the V–V pairs at 4.83 Å, none at 7.09 Å and all at 8.67 Å", "energy_meV_per_magnetic_atom": -0.1}, {"order": "spins opposed in none of the V–V pairs at 4.83 Å, all at 7.09 Å and half at 8.67 Å", "energy_meV_per_magnetic_atom": -0.1}, {"order": "parallel spins", "energy_meV_per_magnetic_atom": 0}]}, "ground_state": {"method": "r²SCAN+U+rVV10", "program": "dft", "energy_above_hull_meV_per_atom": 46}, "notes_on_the_results": {"notes": ["By their coarse meshes of k-points, the list's energies can be several meV off.", "Spins are opposed in all of the V–V pairs at 4.81 Å. The spins form alternating (101) layers, 4.6 Å apart. The pairs that Cl bridges at over 140° are V–Cl–V at 4.81 Å (180°), all opposed.", "This is the lowest state found from six collinear starts. The list's distances and energies, per V, are from rougher runs with fewer k-points, on the structure relaxed from parallel spins. With the two compared states relaxed and with the full k-points, this state lies 25 meV per V below parallel spins. The list leaves out the state without moments, which lies at +2894."]}}